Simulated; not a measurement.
{"material": "amorphous Si₇₈Zn₂₂ oxide", "family": "silicate glasses and oxynitrides", "design": {"base": "Si", "second": "Zn", "second_percent": 22, "third": null, "third_percent": 0, "fourth": null, "fourth_percent": 0, "nitrogen": 0}, "nominal_atomic_percent": {"O": 64.03, "Si": 28.06, "Zn": 7.91}, "method": "One cell of this glass, which learned potentials quenched from the melt and DFT then relaxed. One cell's values scatter about the glass's. Springs kept the hot anions from pairing. So fast a quench leaves more disorder than a real glass has, and the composition may really crystallise or unmix. VASP then calculated the cells in r²SCAN+rVV10 at one k-point, without spin. A cell counts as relaxed if no force is over 0.15 eV/Å. A learned potential proposes how the ions follow a strain or a field, and directions in which it slides are pinned. That can leave one cell's modulus a fifth too high. The moduli are Voigt's averages, an upper bound. Neighbours are counted within 1.32 times the cation's usual distance to its three nearest anions, and their means are over the cations. The mean bond length averages each kind of bond's median. The formation energy is from the elements' crystals and molecules, whose runs had their own cutoff and k-meshes, with no correction. The electrons' responses are plain r²SCAN's. The spectrum is of independent electrons on a finer mesh, with the empty bands raised by HSE06's shift. Tauc's line is fitted where α is 30,000 to 200,000 per cm, and no gap is given where it ends well below the cells' lowest transitions. The index is at 633 nm, from ε∞ in a finite field, with that spectrum's dispersion.", "check_against_measurements": {"summary": "Against measurements on dense films and bulk glasses of oxides and oxynitrides, this method's mean error, and its root-mean-square error in a change, were: density 1% low and 5% (45 cases); Young's modulus 18% low and 21% (29 cases); index 1% high and 3% (34 cases); dielectric constant κ 3% low and 37% (76 cases); Tauc gap 13% low and 23% (31 cases, and 1 with no value). Over amorphous materials of all sorts, they were 1% high and 2% for 50 bond lengths, and 1% high and 13% for 53 coordination numbers. No formation energy or thermal conductivity was compared.", "properties": {"density": {"bar": "met", "least_change_taken_as_resolved": "12%"}, "Young's modulus": {"bar": "missed, with an error in a change of 21% (23% among films), against a bar of 11% and 64% for predicting no change", "least_change_taken_as_resolved": "26%"}, "refractive index": {"bar": "missed, with an error in a change of 4.1% among films, against a bar of 3.5% and 19% for predicting no change", "least_change_taken_as_resolved": "7%"}, "dielectric constant κ": {"bar": "missed, with an error in a change of 37% (45% among films), against a bar of 15% and 90% for predicting no change", "least_change_taken_as_resolved": "57%"}, "Tauc gap": {"bar": "missed, with an error in a change of 23%, against a bar of 9% and 39% for predicting no change", "least_change_taken_as_resolved": "26%"}, "mean bond length": {"bar": "missed, with an error in a change of 2.7% among films, against a bar of 2% and 22% for predicting no change", "least_change_taken_as_resolved": "4%"}, "mean coordination number": {"bar": "missed, with an error in a change of 13% (15% among films), against a bar of 10% and 69% for predicting no change", "least_change_taken_as_resolved": "17%"}}}, "atoms_in_the_cell": {"O": 64, "Si": 28, "Zn": 8}, "density_g_per_cm3": 2.732, "youngs_modulus_gpa": 51.711, "mean_coordination": 3.917, "mean_bond_length_angstrom": 1.696, "formation_energy_ev_per_atom": -2.701, "static_dielectric_constant": 5.335, "refractive_index": 1.541, "tauc_gap_ev": 5.3, "bulk_modulus_gpa": 30.943, "shear_modulus_gpa": 21.168, "electronic_dielectric_constant": 2.341, "hse06_gap_between_levels_at_gamma_ev": 4.662, "failures": [], "structure_from_the_learned_potential": {"cubic_cell_side_angstrom": 11.465, "positions_angstrom": {"O": [[6.539, 3.428, 8.756], [1.858, 1.987, 9.628], [2.074, 11.229, 2.542], [6.275, 2.909, 5.033], [7.855, 4.518, 6.296], [0.936, 11.131, 10.696], [9.04, 3.202, 9.091], [4.9, 8.803, 0.357], [0.182, 6.18, 4.647], [8.958, 11.275, 0.97], [4.615, 10.698, 2.28], [0.872, 1.893, 0.688], [10.653, 10.285, 5.933], [6.705, 0.817, 0.2], [11.081, 4.331, 2.859], [9.81, 6.358, 11.402], [0.914, 5.696, 0.493], [1.326, 1.29, 7.097], [2.255, 2.998, 3.893], [2.262, 6.685, 2.66], [4.531, 10.399, 7.057], [5.066, 8.091, 2.822], [4.627, 3.962, 3.188], [8.817, 0.077, 4.457], [2.641, 3.485, 7.541], [3.397, 8.947, 5.135], [10.379, 6.879, 2.404], [9.127, 5.602, 4.269], [6.464, 5.43, 4.263], [2.377, 8.909, 11.18], [4.807, 7.785, 7.057], [7.719, 0.925, 9.307], [7.555, 10.036, 10.627], [6.968, 9.615, 1.739], [9.073, 6.291, 8.442], [7.57, 7.076, 5.965], [8.668, 9.002, 4.75], [2.61, 4.233, 1.562], [7.901, 1.965, 7.0], [3.831, 1.235, 8.068], [2.956, 10.474, 9.164], [6.09, 9.19, 5.317], [11.068, 4.942, 7.023], [4.128, 7.762, 9.574], [8.852, 2.403, 0.166], [3.431, 6.516, 0.299], [10.784, 1.532, 10.028], [10.786, 3.998, 10.967], [6.415, 6.661, 8.857], [9.207, 8.659, 0.775], [3.331, 11.4, 0.163], [2.127, 5.774, 6.351], [4.374, 4.593, 5.763], [0.058, 6.038, 9.447], [4.082, 5.551, 8.167], [5.442, 11.133, 9.472], [8.039, 1.691, 2.491], [3.753, 1.792, 1.999], [8.901, 2.701, 4.701], [10.599, 9.949, 3.25], [7.833, 6.504, 1.663], [11.405, 7.274, 7.137], [10.699, 1.461, 3.259], [7.838, 9.278, 7.352]], "Si": [[7.841, 5.725, 5.189], [9.773, 10.191, 4.587], [3.279, 3.176, 2.682], [2.382, 1.979, 8.076], [4.651, 9.096, 6.096], [2.408, 10.463, 10.686], [7.694, 2.356, 8.566], [8.105, 1.209, 0.959], [7.548, 8.746, 5.873], [10.637, 6.152, 8.085], [3.298, 4.818, 6.964], [5.367, 9.355, 1.819], [9.24, 7.115, 1.267], [3.384, 0.211, 1.779], [6.799, 11.444, 10.235], [0.55, 6.048, 6.197], [10.578, 5.737, 3.519], [4.87, 6.939, 8.413], [4.214, 11.174, 8.416], [8.178, 9.87, 0.685], [9.122, 1.442, 3.689], [2.356, 5.865, 1.321], [11.126, 5.608, 10.927], [3.712, 7.973, 11.1], [0.804, 1.298, 10.664], [5.367, 4.175, 4.589], [9.844, 2.76, 10.416], [7.725, 2.946, 5.764]], "Zn": [[0.27, 11.229, 2.627], [7.897, 7.862, 8.489], [3.166, 7.917, 3.668], [6.404, 6.816, 2.717], [7.439, 5.055, 8.507], [0.301, 11.426, 6.616], [0.465, 2.754, 3.787], [0.493, 3.615, 1.257]]}}, "structure_relaxed_by_dft": {"cubic_cell_side_angstrom": 11.235, "positions_angstrom": {"O": [[6.315, 3.425, 8.531], [1.347, 1.845, 9.206], [2.018, 10.761, 2.625], [6.271, 2.772, 4.966], [7.747, 4.508, 6.217], [0.752, 10.692, 10.389], [8.773, 3.282, 9.182], [4.799, 8.543, 0.442], [0.124, 6.668, 4.52], [8.681, 11.032, 0.755], [4.584, 10.416, 2.325], [0.757, 1.517, 0.722], [11.169, 9.711, 5.276], [6.348, 0.845, 0.432], [11.075, 4.391, 3.189], [9.654, 6.097, 10.936], [0.964, 5.699, 0.415], [0.836, 1.726, 6.473], [2.191, 2.786, 3.933], [2.261, 6.471, 2.673], [4.601, 10.306, 6.973], [5.013, 7.791, 2.893], [4.566, 3.768, 3.1], [9.278, 0.166, 4.734], [2.353, 3.607, 7.412], [3.395, 8.952, 5.011], [10.139, 6.76, 2.159], [8.952, 5.654, 4.148], [6.342, 5.284, 4.181], [2.261, 8.536, 10.977], [4.828, 7.719, 6.849], [7.47, 1.008, 9.333], [7.016, 9.869, 10.398], [6.907, 9.306, 1.777], [8.979, 6.142, 8.179], [7.413, 7.07, 5.817], [8.697, 8.869, 4.533], [2.433, 4.003, 1.592], [7.918, 1.973, 6.992], [3.232, 1.148, 7.573], [2.813, 10.172, 8.943], [6.121, 9.25, 5.165], [10.922, 4.914, 6.515], [4.068, 7.638, 9.386], [8.467, 2.45, 0.487], [3.499, 6.21, 0.35], [10.212, 1.335, 10.044], [10.614, 3.715, 11.136], [6.385, 6.654, 8.705], [8.904, 8.381, 0.367], [3.144, 11.007, 0.203], [2.197, 5.832, 6.008], [4.292, 4.341, 5.665], [0.094, 5.259, 9.141], [4.054, 5.501, 7.955], [5.036, 0.187, 9.336], [7.93, 1.336, 2.725], [3.614, 1.628, 1.982], [8.914, 2.733, 4.702], [10.255, 9.992, 2.71], [7.628, 6.207, 1.373], [0.123, 7.137, 7.234], [10.688, 1.726, 3.153], [7.973, 9.236, 7.143]], "Si": [[7.69, 5.695, 5.094], [9.914, 9.915, 4.257], [3.166, 2.994, 2.7], [1.917, 2.08, 7.688], [4.682, 9.065, 5.933], [2.253, 10.077, 10.462], [7.507, 2.382, 8.513], [7.806, 1.117, 1.133], [7.57, 8.725, 5.68], [10.521, 5.847, 7.864], [3.221, 4.804, 6.775], [5.307, 9.054, 1.902], [9.017, 6.874, 0.98], [3.283, 0.042, 1.825], [6.395, 0.136, 10.164], [0.627, 6.212, 5.97], [10.42, 5.851, 3.458], [4.85, 6.887, 8.214], [3.937, 11.066, 8.201], [7.91, 9.616, 0.537], [9.195, 1.437, 3.749], [2.315, 5.639, 1.33], [10.995, 5.266, 10.713], [3.66, 7.686, 10.927], [0.532, 1.071, 10.409], [5.31, 3.99, 4.496], [9.488, 2.685, 10.505], [7.694, 2.925, 5.734]], "Zn": [[0.287, 0.009, 2.122], [7.893, 7.794, 8.263], [3.039, 7.791, 3.664], [6.243, 6.46, 2.496], [7.333, 5.015, 8.423], [0.461, 0.035, 5.918], [0.447, 2.952, 4.6], [0.301, 3.106, 1.762]]}}, "run_times": ["melt and quench on the learned potential PET-MAD-S 1.6 (with VASP's single points, to correct its pressure), 6 runs (100 atoms): 5,535 to 5,880 s each on 4 vCPUs (AMD EPYC).", "r²SCAN+rVV10 relaxation in VASP, 6 runs (100 atoms): 511 to 3,012 s each on 16 vCPUs (AMD EPYC).", "r²SCAN response to a field in VASP, 4 runs (100 atoms): 1,295 to 1,739 s each on 16 vCPUs (AMD EPYC).", "r²SCAN response to a field in VASP (again, by damped steps, as the Born charges had missed their sum rule), 3 runs (100 atoms): 1,058 to 1,647 s each on 16 vCPUs (AMD EPYC, Intel Xeon).", "r²SCAN+rVV10 force constants in VASP, 4 runs (100 atoms): 1,351 to 2,055 s each on 16 vCPUs (AMD EPYC, Intel Xeon).", "r²SCAN+rVV10 elastic constants in VASP, 6 runs (100 atoms): 1,616 to 2,989 s each on 16 vCPUs (AMD EPYC).", "HSE06 levels in VASP, 4 runs (100 atoms): 176 to 262 s each on 16 vCPUs (AMD EPYC, Intel Xeon).", "r²SCAN optical spectrum in VASP, 4 runs (100 atoms): 420 to 949 s each on 16 vCPUs (AMD EPYC, Intel Xeon)."]}